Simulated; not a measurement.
{"formula": "NbMoBr6Cl4", "space_group": "P1", "property": "refractive index and optical absorption", "method": {"name": "r²SCAN+U+rVV10 by independent particles, moved to HSE06's gap, without excitons, local fields, phonons or spin–orbit coupling", "program": "dft", "known_error": "We have no test on magnets, and in our tests on 54 other crystals with direct gaps over 1.2 eV, it missed the refractive index measured below the gap by 3% on average."}, "notes": ["In a magnet one shift for all transitions is crude, and those within an ion's own shell, which colour many such crystals, are missing.", "The onsets share the error of HSE06's gap. In our one test on a magnet of a 4d or 5d metal HSE06's gap was about 2 eV wider than the measured one, and in 44 magnetic insulators of 3d metals it missed by 0.7 eV on average.", "The remaining notes are on the crystal's structure and ground state.", "r²SCAN+U+rVV10 can choose the wrong magnetic order, or give one to a crystal that really has none."], "caution": "The crystal's structure or ground state is in some doubt; see the notes after the results.", "structure": {"cell": {"a": 6.138, "b": 6.776, "c": 9.561, "alpha": 107.1, "beta": 91.34, "gamma": 114.22}, "sites": [["Nb", "1a", 0, 0, 0], ["Mo", "1a", 0.2038, 0.4227, 0.431], ["Br", "1a", 0.0178, 0.4037, 0.6521], ["Br", "1a", 0.1996, 0.0367, 0.7871], ["Br", "1a", 0.3731, 0.4046, 0.176], ["Br", "1a", 0.5576, 0.7825, 0.5559], ["Br", "1a", 0.6422, 0.6433, 0.8881], ["Br", "1a", 0.8364, 0.0267, 0.2648], ["Cl", "1a", 0.2198, 0.8339, 0.0781], ["Cl", "1a", 0.3848, 0.1975, 0.4554], ["Cl", "1a", 0.8167, 0.2311, 0.9788], ["Cl", "1a", 0.9906, 0.5893, 0.3562]], "relaxed_in": "r²SCAN+U+rVV10 (U = 2.7 eV on Mo)", "starting_structure": "a calculated one from the Open Quantum Materials Database"}, "values": {"refractive_index_at_long_wavelengths": 2.4, "electronic_permittivity": 5.77, "refractive_index_at_589_nm": 2.91, "refractive_index_at_589_nm_by_polarisation": {"at 28° from a": 2.74, "at 25° from b": 2.84, "at 13° from c": 3.13}, "birefringence_at_long_wavelengths": 0.087, "birefringence_at_589_nm": 0.385, "abbe_number": null, "onset_of_direct_absorption_at_1_per_μm_eV": 1.46, "onset_above_band_gap_eV": 0.16, "onset_of_direct_absorption_at_10_per_μm_eV": 2.16, "direct_absorption_at_589_nm_per_μm": 8.0, "efficiency_of_an_ideal_solar_cell_0.5_μm_thick_by_direct_absorption_percent": 26.2}, "ground_state": {"method": "r²SCAN+U+rVV10", "program": "dft", "energy_above_hull_meV_per_atom": 77, "magnetic_order": "ferromagnetic", "kind_of_order_is_decided_in_this_method": false}, "notes_on_the_results": {"notes": ["Every transition is moved up by 0.60 eV, which makes the least direct gap 1.40 eV, as in HSE06. The band gap in HSE06 is 1.30 eV, and without phonons nothing is absorbed between the two.", "The transition across r²SCAN+U+rVV10's least direct gap, at Γ, is weak: its Kane energy 2|p|²/m is 0.01 eV, as a mean over polarisations. The first transition at that point whose mean Kane energy is 1 eV or more lies 1.96 eV higher.", "The polarisations' onsets lie close together: their spread, from where one reaches 1 per μm to where all do, is 0.05 eV.", "Up to 8 eV, the mean ε₂, smoothed by 0.1 eV, has peaks of 3.3 at 2.4 eV, 6.7 at 3.6 eV, 4.4 at 5.4 eV and 3.7 at 6.9 eV.", "Light of 589 nm lies above the direct gap, so the index there is the real part of a complex one, which we haven't tested and which can change fast with the wavelength. The mean index doesn't rise from 656 nm to 486, where it is 2.77 and 2.49, so it has no Abbe number.", "Sunlight (AM1.5G) offers 35.9 mA/cm² above the band gap of 1.30 eV, of which a film 500 nm thick on a mirror, with no reflection at its front, absorbs 28.6 by direct transitions. With only the radiative loss of a perfect absorber with that gap, a film's efficiency would be 26.2%.", "The remaining notes are on the crystal's structure and ground state.", "The magnetic order is undecided, since the lowest states are too close to rank with confidence.", "The gap in r²SCAN+U+rVV10 may be too narrow, but a U on Mo or W can also open a gap in a crystal that is really a metal."]}, "run_times": {"this_property": ["HSE06 single point with band energies (12 atoms, 24 k-points, bands at 8 k-points, spin-polarised): 39 s on 16 vCPUs (AMD EPYC).", "r²SCAN+U+rVV10 single point with independent-particle optics (12 atoms, 120 k-points, 120 bands, k·p interpolation between the k-points, spin-polarised): 2.6 min on 16 vCPUs (Intel Xeon).", "r²SCAN+U+rVV10 single point with independent-particle optics (12 atoms, 120 k-points, 1 k-point for the optics, 30 empty bands, spin-polarised): 90 s on 16 vCPUs (AMD EPYC).", "Together these used 76 vCPU-minutes."]}}